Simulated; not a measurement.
{"formula": "MgF2", "space_group": "P4_2/mnm", "property": "large polarons", "method": {"name": "r²SCAN, by Fröhlich's model and Feynman's solution of it, from the band masses, the Born charges and the vibrations at Γ", "program": "dft", "known_error": "In our tests on six simple semiconductors and halides, the electrons' coupling lay within 20% of the value that follows from measurements in five (listed by Devreese, arXiv:cond-mat/0004497) and was half of it in CuCl (whose measured phonon we took from memory), and holes, edges of d or f bands and compounds of Pb, Bi or Po weren't tested."}, "notes": ["Masses are in electron masses, at the polar phonons' energy from each band edge, and α is the Fröhlich coupling. The model leaves out short-range forces, which can trap a carrier whatever its α.", "The remaining notes are on the crystal's structure and ground state.", "The gap of a halide in r²SCAN is typically 25 to 35% too narrow, by our tests."], "caution": "Some of these results are doubtful; see the notes after them.", "values": {"electron_frohlich_coupling": 3.28, "electron_polaron_binding_meV": 238, "electron_polaron_mass_m_e": 1.1, "hole_frohlich_coupling": 7.92, "hole_polaron_binding_meV": null, "hole_polaron_mass_m_e": null, "mean_longitudinal_polar_phonon_meV": 69}, "structure": {"cell": {"a": 4.622, "c": 3.046}, "sites": [["Mg", "2a", 0, 0, 0], ["F", "4f", 0.303, 0.303, 0]], "relaxed_in": "r²SCAN", "starting_structure": "a calculated one from the Materials Project"}, "ground_state": {"method": "r²SCAN", "program": "dft", "energy_above_hull_meV_per_atom": 0, "magnetic_order": "none"}, "notes_on_the_results": {"notes": ["ε∞ is 1.95 and ε₀ is 5.11, and 1/ε∞ − 1/ε₀, as a mean over directions, is 0.316. The longitudinal polar modes that screen most lie between 37 and 77 meV.", "Electrons, at Γ: the conductivity mass is 0.54, and α uses ⟨√m⟩² = 0.54. Summed over the polar modes, α is 3.28, and with a mean phonon of 69 meV the length √(ħ/2mω) is 10.1 Å. The polaron is bound by 238 meV, and its mass is 1.1.", "Holes, at Γ: the conductivity mass is 3.1, and α uses ⟨√m⟩² = 3.1. Summed over the polar modes, α is 7.92, and with a mean phonon of 69 meV the length √(ħ/2mω) is 4.2 Å. The polaron is bound by 663 meV, and its mass is 96. The polaron's binding and mass count as no value, since so strongly coupled a carrier may well trap itself and hop, which a large polaron's model doesn't describe.", "The remaining notes are on the crystal's structure and ground state.", "The crystal's relaxation began in space group Pnnm with 6 atoms in the primitive cell, and ended within 0.03 Å of the higher symmetry of space group P4_2/mnm."]}, "run_times": {"this_property": ["r²SCAN DFPT Γ-point phonons, permittivity and Born charges with their ground state (6 atoms, 128 k-points, 128-point k-mesh for the density and further k-points of its own for the field's response): 13 s on 4 vCPUs (AMD EPYC).", "r²SCAN single point with band energies (6 atoms, 128 k-points, bands at 49 k-points): 4 s on 4 vCPUs (AMD EPYC).", "Together these used 68 vCPU-seconds."]}}